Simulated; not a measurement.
{"formula": "NaReBr6", "space_group": "C2/m", "property": "a calculation that gave no result", "of": {"calculation": "magnetocrystalline anisotropy", "settings": {"functional": "r2SCAN", "self-consistent": false}}, "method": {"name": "magnetocrystalline anisotropy, for the crystal as relaxed in r²SCAN+rVV10", "program": "dft"}, "notes": ["The remaining notes are on the crystal's structure and ground state.", "Without a U, r²SCAN+rVV10 can turn an insulating oxide or halide with moments into a metal.", "The magnetic orders were compared without spin–orbit coupling, which is strong on Re, and can change which is lowest.", "r²SCAN+rVV10 can give a metal moments that are too large, or that the real one lacks, and can choose the wrong order."], "structure": {"cell": {"a": 6.987, "b": 10.905, "c": 6.444, "beta": 108.23}, "sites": [["Na", "2a", 0, 0, 0], ["Re", "2d", 0, 0.5, 0.5], ["Br", "4i", 0.2737, 0, 0.7246], ["Br", "8j", 0.2057, 0.3356, 0.7351]], "relaxed_in": "r²SCAN+rVV10", "starting_structure": "a calculated one from the Open Quantum Materials Database"}, "ground_state": {"method": "r²SCAN+rVV10", "program": "dft", "energy_above_hull_meV_per_atom": 45, "magnetic_order": "ferromagnetic"}, "notes_on_the_results": {"notes": ["The anisotropy is not settled, since the spins' response to spin–orbit coupling could not be solved."]}, "run_times": {"this_calculation": ["r²SCAN single point with force-theorem magnetic anisotropy, stopped by an error (8 atoms, 180 k-points, spin-polarised): 52 s on 16 vCPUs (Intel Xeon)."]}}